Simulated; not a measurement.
{"step": "Ir(cod)* → Ir(cyclo[CCH2CH2CHCHCH2CH2CH])* + H*", "abbreviations": {"cod": "1,5-cyclooctadiene, C8H12"}, "face": "Ir(111)", "about": "Part of a network of reactions for the thermal atomic layer deposition of Ir on itself. The slab was cut from the crystal at rev-vdW-DF2's lattice (a = 3.859 Å), and is 11.1 Å thick, with its lowest 67% of atoms held. In rev-vdW-DF2's tests of this slab with Cl, CO and an adatom, a finer k-mesh than the energies' moved an energy of adsorption by up to 0.02 eV (1.0%), a wider cell (where the site was the same) by 0.05 eV (2.3%), and more held layers by 0.06 eV (2.9%), where the percentages are of those energies' mean size.", "method": "Plane-wave PAW DFT in our DFT code. rev-vdW-DF2 made the structures and vibrations, from starts that learned potentials proposed, and r²SCAN+rVV10, optB88-vdW and RPBE are single points on those structures. optB88-vdW is close kin to rev-vdW-DF2, so their agreement shows little, and RPBE has no dispersion, so it binds large fragments too weakly. A star marks what is adsorbed. Each fragment is alone in its cell on a clean face, where a film that grows is crowded and rough. Energies are electronic, with no zero-point energy unless they say so. The slab is Ir96, with its lowest 64 atoms held, in a cell of 1.03 nm² by 30 Å, with a dipole correction. Its k-mesh is 2×2 shifted for structures and 3×3 shifted for energies, which are extrapolated from a Gaussian smearing of 0.2 eV. Each energy had a search for lower electronic states. rev-vdW-DF2's also tested for a magnet, and the other methods have spin only where it found one. Wavenumbers are with the slab held still, so by the reduced mass the stretch of a bond to one of its atoms is too low, by up to about half where that atom is much the lighter. Reactants and products are each at their lowest found, and apart, from runs that aren't among those timed here. Atoms count as bonded within 1.22 times the sum of their covalent radii plus 0.1 Å, and hollows of different stacking aren't told apart.", "search": "The learned potential PET-MAD began 18 scans and 40 guesses with the bonds half made, and refined the lowest, which it also tried at 24 other places. Another learned potential climbed from 32 copies of the lowest tops. DFT tried 4 of the lowest paths, and a lower one may exist. Moves between sites and conformers are taken to be faster than the step. One calculator jumped between all these structures, which is the likely cause of any warning on its trajectory's energy.", "known_errors": ["Against 15 barriers of small molecules on Ru, Rh, Ir and NiAl, derived from measurements (three are those of functionals that match molecular beams, one of them RPBE), the mean absolute error was 0.41 eV (46% of the mean size) in rev-vdW-DF2, 0.50 (55%) in r²SCAN+rVV10, 0.35 (39%) in optB88-vdW and 0.16 (18%) in RPBE. On average rev-vdW-DF2 put the 7 from the gas 0.56 eV (77%) too low, the 5 splittings on the surface 0.29 eV (31%) too low and the 3 recombinations 0.28 eV (22%) too high. In rev-vdW-DF2, 29 differences between them of over 0.2 eV (0.87 on average) were 58% off, and 86% had the right sign. So rev-vdW-DF2 missed our pass mark (0.2 eV and 25%, with differences under 50% off and 85% right in sign). RPBE met it. Trends between faces are barely tested. No measured case had a halogen, a precursor or a large ligand, or was on Mo or a silicide.", "In all 26 whole reactions that were checked against tabulated enthalpies (of metal halides, carbonyls and RuO₄), all four methods put the way from the gaseous precursor to the film too far uphill, by a mean 1.6 to 1.9 eV a molecule (47% to 57% of the mean size). Their spread doesn't show this error, and how it's shared among the steps is unknown.", "A random 162 steps were searched again on PET-MAD alone, about three times as hard and from another seed. In rev-vdW-DF2 its top was over 0.1 eV lower (about 14% of a typical barrier) in 24, and that much higher in 11. Only 10 of the lower ones were converged saddles that lead to the products, and those were at most 0.5 eV lower.", "As a test of the program alone, VASP made r²SCAN+rVV10 single points on the same structures for 1099 steps of smaller fragments without spin. Its barriers differed from our DFT code's by a mean 0.004 eV (0.6% of their mean size), and by at most 0.03."], "outcome": "The top is a saddle that was converged on DFT's forces, with a negative curvature along its mode. DFT relaxations from its two sides gave the structures before and after it. Those could stop at 0.05 eV/Å, so either may be a shelf and no true minimum.", "top_above_the_reactants_eV": {"rev-vdW-DF2": 0.68, "r²SCAN+rVV10": 0.57, "optB88-vdW": 0.84, "RPBE": 1.16, "range": "0.59 eV, 73% of their mean size (0.27 eV without RPBE)"}, "reaction_energy_eV": {"rev-vdW-DF2": -0.17, "r²SCAN+rVV10": -0.32, "optB88-vdW": -0.05, "RPBE": 0.31, "range": "0.63 eV, 296% of their mean size (0.27 eV without RPBE)", "signs": "differ, but only by RPBE's"}, "rates": {"about": "By transition-state theory, at kT/h over the highest in free energy of the top and the two sides, with no tunnelling, diffusion or count of equivalent paths. Where two fragments meet, a constant is per site, and is to be multiplied by both coverages. The adsorbate's atoms vibrate harmonically on a rigid slab, with imaginary modes and those under 50 cm⁻¹ raised to that, which understates the entropy of what is loosely bound.", "°C": [200, 300, 400], "forward": {"rev-vdW-DF2_zero_point_change_to_the_top_eV": -0.18, "rev-vdW-DF2_prefactor_over_the_top_at_300_°C_per_s": "4.9e+11", "log10_rate_constant_per_s": {"rev-vdW-DF2": [6.3, 7.3, 8.0], "r²SCAN+rVV10": [7.5, 8.2, 8.8], "optB88-vdW": [4.6, 5.8, 6.7], "RPBE": [1.1, 3.0, 4.3], "range": [6.4, 5.2, 4.5], "range_without_RPBE": [2.9, 2.4, 2.1]}}, "backward": {"rev-vdW-DF2_zero_point_change_to_the_top_eV": -0.03, "rev-vdW-DF2_prefactor_over_the_top_at_300_°C_per_s": "5.2e+12", "log10_rate_constant_per_s": {"rev-vdW-DF2": [4.0, 5.5, 6.6], "r²SCAN+rVV10": [3.5, 5.2, 6.3], "optB88-vdW": [3.5, 5.2, 6.3], "RPBE": [4.0, 5.5, 6.6], "range": [0.5, 0.3, 0.3], "range_without_RPBE": [0.5, 0.3, 0.3]}}}, "in_rev-vdW-DF2": {"apart": {"Ir(cod)*": "Ir to 3 Ir", "Ir(cyclo[CCH2CH2CHCHCH2CH2CH])*": "Ir to 3 Ir; C to 1 Ir (×2)", "H*": "H to 1 Ir"}, "along_the_path": {"before": {"eV_against_the_top_on_the_structures_mesh": -0.19, "parting_C12–H13_Å": 1.11, "bonded": "Ir to 3 Ir; C to 1 Ir"}, "top": {"eV_against_the_top_on_the_structures_mesh": 0.0, "parting_C12–H13_Å": 1.44, "bonded": "Ir to 3 Ir; C to 1 Ir (×2); H to 1 Ir"}, "after": {"eV_against_the_top_on_the_structures_mesh": -0.67, "parting_C12–H13_Å": 3.45, "bonded": "Ir to 3 Ir; C to 1 Ir (×2); H to 3 Ir"}}, "at_the_top": {"bonds_to_the_slab_Å": {"Ir1–Ir(s)": [2.53, 2.54, 2.7], "C12–Ir(s)": [2.27], "H13–Ir(s)": [1.7], "C14–Ir(s)": [2.14]}, "own_bonds_Å": {"Ir1–C2": 2.15, "Ir1–C4": 2.12, "C2–C4": 1.44, "C4–C6": 1.53, "C6–C9": 1.55, "Ir1–C12": 2.01, "C9–C12": 1.54, "C12–C14": 1.52, "C14–C16": 1.54, "C2–C19": 1.51, "C16–C19": 1.53}, "bader_charge_e": 0.11, "bader_charges_e": {"Ir1": 0.28, "C2": -0.1, "C4": -0.12, "C6": 0.06, "C9": 0.04, "C12": -0.18, "C14": -0.09, "C16": 0.04, "C19": 0.04}, "work_function_eV": {"clean": 5.75, "with_it": 4.29}, "d_band_centre_of_the_bonded_atoms_when_clean_eV": -2.13, "largest_move_of_a_slab_atom_Å": 0.18, "wavenumbers_cm-1": "554i 64 73 101 124 137 180 201 228 250 320 348 358 414 445 498 529 550 623 647 657 744 777 789 842 844 867 941 948 959 978 989 1037 1057 1094 1151 1163 1178 1192 1204 1257 1276 1289 1313 1322 1340 1383 1409 1418 1426 1452 1750 2835 2850 2895 2914 2915 2949 2963 2971 2991 3002 3016", "structure_Å": "Ir1 0.00 0.00 2.03; C2 -1.35 -0.73 3.54; H3 -1.29 -1.82 3.54; C4 -0.23 -0.05 4.14; H5 0.55 -0.71 4.53; C6 -0.23 1.36 4.72; H7 0.57 1.45 5.46; H8 -1.17 1.56 5.26; C9 0.00 2.41 3.61; H10 -0.40 3.40 3.88; H11 1.08 2.53 3.42; C12 -0.67 1.88 2.32; H13 -0.16 2.97 1.52; C14 -2.17 2.06 2.20; H15 -2.37 3.14 2.40; C16 -3.01 1.28 3.22; H17 -4.07 1.43 2.97; H18 -2.87 1.77 4.20; C19 -2.76 -0.23 3.37; H20 -3.19 -0.75 2.49; H21 -3.36 -0.59 4.23; Ir(s) -1.42 -0.49 -0.01; Ir(s) 0.06 1.96 0.17; Ir(s) 1.48 -0.47 0.02; Ir(s) -2.71 1.94 0.13"}}, "run_times": ["a search for a fragment's poses with the learned potential PET-MAD (117 atoms): 300 s on 16 vCPUs (AMD EPYC).", "a search for a step's saddles with the learned potential PET-MAD (117 atoms): 698 s on 16 vCPUs (AMD EPYC).", "rev-vdW-DF2 search for a saddle and its ends in our DFT code, with the learned potential PET-MAD choosing the steps, 2 runs (117 atoms): 1,009 to 1,774 s each on 16 vCPUs (AMD EPYC).", "rev-vdW-DF2 relaxation of a slab in our DFT code (96 atoms): 58 s on 16 vCPUs (AMD EPYC).", "rev-vdW-DF2 single point on a slab in our DFT code, with a search for lower electronic states, 3 runs (96 to 117 atoms): 37 to 757 s each on 16 vCPUs (AMD EPYC).", "r²SCAN+rVV10 single point on a slab in our DFT code, with a search for lower electronic states, 2 runs (96 to 117 atoms): 276 to 390 s each on 16 vCPUs (AMD EPYC).", "optB88-vdW single point on a slab in our DFT code, with a search for lower electronic states, 2 runs (96 to 117 atoms): 70 to 124 s each on 16 vCPUs (AMD EPYC).", "RPBE single point on a slab in our DFT code, with a search for lower electronic states, 2 runs (96 to 117 atoms): 52 to 87 s each on 16 vCPUs (AMD EPYC).", "searches for saddles and their ends with a learned potential, and not DFT (117 atoms): 10 s on one shared H100.", "rev-vdW-DF2 force constants of an adsorbate by finite differences in our DFT code, 4 runs (117 atoms): 906 to 1,137 s each on 16 vCPUs (AMD EPYC)."]}